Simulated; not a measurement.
{"formula": "V3Rh3Pd2", "space_group": "Immm", "property": "plasma frequency and Fermi velocity", "method": {"name": "r²SCAN", "program": "The DFT code and BoltzTraP2 26.3.1", "known_error": "In our tests on 28 metals, its plasma frequencies missed the measured ones by 13% in the median and were mostly too high, most of all in the magnets Fe and FeSn, at 1.7 and 2.6 times the measured."}, "notes": ["BoltzTraP2 interpolated the bands from 5517 irreducible k-points. The sums over the Fermi surface are at 300 K, without spin–orbit coupling. The plasma frequency is Drude's, unscreened. All electrons are taken to have one mean free path λ, which isn't calculated. Correlations that make electrons heavier are left out.", "These are the figures of the magnetic order that is given, and can change much with that order."], "caution": "The crystal's structure or ground state is in some doubt; see the notes after the results.", "structure": {"cell": {"a": 3.686, "b": 3.849, "c": 15.583}, "sites": [["V", "2a", 0, 0, 0], ["V", "4j", 0.5, 0, 0.3775], ["Rh", "2c", 0.5, 0.5, 0], ["Rh", "4j", 0.5, 0, 0.1204], ["Pd", "4i", 0, 0, 0.2534]], "relaxed_in": "r²SCAN", "starting_structure": "a calculated one from the Alexandria database"}, "values": {"plasma_frequency_eV": 3.51, "rms_fermi_velocity_1e5_m_per_s": 2.87, "resistivity_times_mean_free_path_1e-16_ohm_m2": 12.7, "lowest_plasma_frequency_eV": 2.58, "highest_plasma_frequency_eV": 4.09, "resistivity_times_mean_free_path_along_best_axis_1e-16_ohm_m2": 9.37, "resistivity_times_mean_free_path_along_worst_axis_1e-16_ohm_m2": 22.9}, "ground_state": {"method": "r²SCAN", "program": "dft", "energy_above_hull_meV_per_atom": 51, "magnetic_order": "antiferromagnetic"}, "notes_on_the_results": {"notes": ["The plasma frequency is 4.09 eV along b, 3.68 along a and 2.58 along c, with a root mean square of 3.51. On their own k-mesh, these sums have 0.79 states per eV and atom at the Fermi level.", "The resistivity times λ is 9.37 × 10⁻¹⁶ Ω m² along b, 11.6 along a and 22.9 along c, with a harmonic mean of 12.7.", "The remaining notes are on the crystal's structure and ground state.", "Only some starts reach its moments, and DFT often gives such a metal moments that the real one lacks, so this one's may not be real."]}, "run_times": {"this_property": ["r²SCAN single point with band energies, 32 runs (16 atoms, 400 k-points, spin-polarised): from 55 s (bands at 110 k-points) to 3.1 min (bands at 332 k-points) on 16 vCPUs, summing to 50 min.", "BoltzTraP2, band interpolation and Boltzmann transport, 4 runs (16 atoms): from 6 s (26 bands, 110 irreducible k-points) to 25 s (28 bands, 1,993 irreducible k-points) on 4 vCPUs (AMD EPYC), summing to 48 s.", "BoltzTraP2, band interpolation and Boltzmann transport (16 atoms, 28 bands, 5,517 irreducible k-points): 3.5 min on 32 vCPUs (AMD EPYC).", "Together these used 15 vCPU-hours."]}}